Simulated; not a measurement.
{"formula": "C18H16N2S3", "space_group": "C2/c", "property": "refractive index and optical absorption", "method": {"name": "r²SCAN+rVV10 by independent particles, moved to HSE06's gap, without excitons, local fields, phonons or spin–orbit coupling", "program": "dft", "known_error": "In our tests on three crystals of molecules or rare-gas atoms the refractive index was 6 to 9% too high, partly because their relaxed cells are denser than the measured ones."}, "notes": ["Local fields, which are strong in a molecule or a molecular ion, would lower the index most along its bonds, and can halve the birefringence.", "The onsets rest on HSE06's gap, which is too narrow in such crystals, and leave out excitons, which lower a real edge and so take back much of that error, or reverse it. In our two tests, that gap lay 0.3 and 0.4 eV above the measured edge of absorption.", "Coordinates of k are in the reciprocal axes of the conventional cell.", "The remaining notes are on the crystal's structure and ground state.", "In a crystal of molecules, the gap in r²SCAN+rVV10 was typically 35 to 45% narrower than by G₀W₀ in our tests."], "structure": {"cell": {"a": 30.809, "b": 4.893, "c": 11.081, "beta": 110.59}, "sites": [["C", "8f", 0.0475, 0.015, 0.319], ["C", "8f", 0.0472, 0.1132, 0.9436], ["C", "8f", 0.0861, 0.3097, 0.9993], ["C", "8f", 0.1398, 0.3533, 0.6356], ["C", "8f", 0.1464, 0.4265, 0.5199], ["C", "8f", 0.1672, 0.1573, 0.7188], ["C", "8f", 0.1811, 0.298, 0.4871], ["C", "8f", 0.2012, 0.0301, 0.6835], ["C", "8f", 0.208, 0.099, 0.5686], ["H", "8f", 0.0147, 0.2229, 0.928], ["H", "8f", 0.0465, 0.1421, 0.7481], ["H", "8f", 0.0492, 0.0468, 0.5144], ["H", "8f", 0.0791, 0.1325, 0.3362], ["H", "8f", 0.1615, 0.1053, 0.807], ["H", "8f", 0.1859, 0.3527, 0.3977], ["H", "8f", 0.223, 0.1253, 0.2455], ["H", "8f", 0.2345, -0.0063, 0.543], ["N", "8f", 0.1157, 0.3808, 0.946], ["S", "4e", 0, 0.252, 0.25], ["S", "8f", 0.0933, 0.4654, 0.1477]], "relaxed_in": "r²SCAN+rVV10", "starting_structure": "a measured one from the Crystallography Open Database"}, "values": {"refractive_index_at_long_wavelengths": 1.88, "electronic_permittivity": 3.53, "refractive_index_at_589_nm": 1.94, "refractive_index_at_589_nm_by_polarisation": {"along b": 1.87, "at 47° from c": 1.88, "at 26° from a": 2.05}, "birefringence_at_long_wavelengths": 0.161, "birefringence_at_589_nm": 0.179, "abbe_number": 21, "onset_of_direct_absorption_at_1_per_μm_eV": 4.36, "onset_above_band_gap_eV": 0.04, "onset_of_direct_absorption_at_10_per_μm_eV": 4.7, "direct_absorption_at_589_nm_per_μm": 0, "efficiency_of_an_ideal_solar_cell_0.5_μm_thick_by_direct_absorption_percent": 0.0}, "ground_state": {"method": "r²SCAN+rVV10", "program": "dft", "energy_above_hull_meV_per_atom": 165, "magnetic_order": "none"}, "notes_on_the_results": {"notes": ["Every transition is moved up by 0.85 eV, which makes the least direct gap 4.32 eV, as in HSE06. That is also its band gap.", "The transition across r²SCAN+rVV10's least direct gap, at the zone-boundary point k = (0.5, 0.5, 0), is forbidden or nearly so: its Kane energy 2|p|²/m is under 0.01 eV. The first transition at that point whose mean Kane energy is 1 eV or more lies 0.38 eV higher.", "Some polarisation reaches 1 per μm at 4.33 eV, and at 4.50 eV all of them do, a spread of 0.17 eV. The first polarisation lies at 9° from c and the last nearly perpendicular to the bc plane, 84° apart.", "Up to 11 eV, the mean ε₂, smoothed by 0.1 eV, has peaks of 5.9 at 5.2 eV, 2.1 at 6.7 eV and 2.7 at 8.3 eV."]}, "run_times": {"this_property": ["HSE06 single point with band energies (78 atoms, 10 k-points, bands at 4 k-points): 58 s on 32 vCPUs (Intel Xeon).", "r²SCAN+rVV10 single point with independent-particle optics (78 atoms, 36 k-points, 305 bands, k·p interpolation between the k-points): 2.8 min on 16 vCPUs (Intel Xeon).", "r²SCAN+rVV10 single point with independent-particle optics (78 atoms, 36 k-points, 1 k-point for the optics, 109 empty bands): 59 s on 16 vCPUs (Intel Xeon).", "Together these used 91 vCPU-minutes."]}}